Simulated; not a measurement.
{"material": "amorphous In₇₂Sn₂₈ oxide", "nominal_atomic_percent": {"In": 27.27, "O": 62.12, "Sn": 10.61}, "how_its_cells_were_made": "The learned potential PET-MAD-S 1.6 cooled 6 melts of about 102 atoms (starting temperature 3400 to 4100 K) at 75 to 250 K/ps, with its pressure corrected to DFT's, to 45% of their starting temperature, and then to 300 K in a few ps. VASP, in r²SCAN+rVV10 without spin, then relaxed each glass's atoms and volume at 0 K. Springs kept the hot anions from pairing. So fast a quench leaves more disorder than a real glass has, and the composition may really crystallise or unmix.", "cell": "Number 3 of 6. One cell's values scatter about the glass's.", "atoms_in_the_cell": {"In": 28, "O": 64, "Sn": 11}, "structure": {"method": "A learned potential's quench, last relaxed in r²SCAN+rVV10 by our DFT code.", "cubic_cell_side_angstrom": 10.981, "positions_angstrom": {"In": [[8.0, 8.3, 0.7], [10.12, 4.28, 10.01], [1.42, 5.53, 2.12], [1.69, 4.21, 7.89], [0.25, 10.02, 9.58], [4.34, 4.13, 0.21], [5.88, 2.09, 6.42], [4.95, 7.52, 1.95], [9.05, 0.16, 1.09], [4.16, 1.49, 9.35], [0.67, 0.46, 3.29], [2.62, 8.77, 3.98], [5.0, 8.91, 9.72], [2.49, 7.8, 7.3], [5.66, 10.47, 3.56], [5.31, 9.93, 6.64], [6.46, 4.28, 3.96], [10.74, 6.37, 5.11], [2.43, 0.53, 6.22], [0.84, 3.42, 4.92], [3.39, 5.61, 4.52], [7.22, 6.22, 9.49], [8.49, 1.1, 4.68], [10.19, 7.18, 8.47], [8.22, 8.53, 3.89], [10.57, 1.54, 7.8], [9.82, 3.32, 2.38], [10.58, 9.55, 6.26]], "O": [[1.19, 2.44, 6.78], [5.14, 3.62, 2.07], [9.42, 0.36, 6.38], [6.06, 7.58, 0.1], [9.8, 10.05, 3.13], [10.18, 9.46, 0.44], [2.39, 1.23, 1.91], [0.22, 3.9, 0.88], [0.52, 7.59, 6.72], [10.9, 4.83, 3.46], [6.42, 8.65, 5.25], [0.52, 5.55, 9.15], [0.55, 2.74, 9.43], [3.01, 6.15, 8.52], [7.67, 0.77, 2.72], [7.66, 2.91, 5.45], [2.2, 1.71, 4.45], [0.96, 10.76, 7.63], [3.05, 2.59, 10.75], [2.58, 4.06, 3.25], [7.78, 3.57, 2.52], [3.93, 10.33, 5.02], [10.34, 2.04, 4.06], [10.25, 4.55, 6.06], [4.11, 9.45, 2.44], [9.7, 0.55, 9.48], [6.55, 0.32, 5.35], [5.04, 1.05, 2.31], [6.99, 1.12, 8.35], [9.59, 9.19, 8.22], [3.63, 3.43, 8.24], [10.7, 1.4, 1.5], [8.1, 4.43, 10.36], [5.87, 6.76, 7.76], [4.82, 5.1, 5.99], [8.15, 1.94, 0.28], [8.89, 7.18, 10.19], [8.64, 5.9, 7.92], [5.0, 2.82, 4.61], [4.31, 0.92, 7.32], [1.82, 5.1, 5.86], [7.52, 5.61, 5.31], [5.72, 2.5, 10.55], [2.75, 5.38, 0.44], [6.5, 3.75, 7.78], [1.13, 8.18, 9.17], [9.1, 7.45, 2.29], [3.83, 9.17, 7.98], [0.77, 7.52, 3.67], [1.69, 0.17, 10.57], [6.53, 9.37, 8.29], [5.53, 6.2, 3.66], [9.11, 3.09, 8.21], [0.66, 7.01, 0.84], [5.41, 5.25, 9.89], [4.48, 10.78, 10.58], [9.37, 8.0, 5.42], [3.63, 7.54, 5.52], [3.32, 8.33, 0.03], [1.2, 10.15, 4.96], [1.51, 9.7, 2.2], [6.73, 8.9, 2.5], [3.1, 6.88, 2.8], [7.59, 10.15, 10.8]], "Sn": [[3.67, 2.35, 3.15], [4.76, 5.05, 8.02], [1.21, 2.07, 0.27], [2.04, 6.85, 10.32], [6.59, 2.16, 1.55], [10.86, 8.44, 2.07], [5.92, 6.82, 5.7], [7.45, 2.73, 9.46], [8.39, 4.36, 6.7], [8.09, 10.44, 8.86], [3.02, 10.32, 0.92]]}}, "density": {"method": "The volume that VASP's r²SCAN+rVV10 gave after the learned potential's quench.", "known_error": "It was 4% from the measured density (root mean square) in 45 oxide glasses and dense films.", "g_per_cm3": 6.95}, "thermal_conductivity": {"method": "Calculated by the harmonic theory of Allen and Feldman, in r²SCAN+rVV10 without spin, by our plane-wave PAW DFT code. That relaxed the cell's atoms again at its volume, to 0.003 eV/Å, and found its force constants by perturbation theory, at 500 eV and Γ. They were interpolated to 4×4×4 wavevectors, with the long-ranged forces of the Born charges. A mode's diffusivity sums its couplings to the others by the heat flux, and we gave that sum's delta function a Gaussian's standard deviation of 1 meV, which is four spacings of the lower half of the modes. The modes have Bose–Einstein statistics, and the structure is frozen at every temperature. Anharmonicity, the long free paths of sound waves, any electrons' heat and a film's interfaces are left out.", "known_error": "It usually reads low, and it failed its check on films. For about 55 bulk oxide glasses at room temperature, it gave a median 0.8 of the measured value, and 0.65 to 1.1 for eight in ten. About a quarter of those were measured as diffusivities, which we multiplied by our own heat capacities. For 19 oxide and nitride films the median was 0.8 too, but that range was 0.5 to 1.6, and it predicted the changes between one laboratory's films no better than assuming none. In–Zn and In–Ga–Zn oxides read 0.45 to 0.75, and no oxide of Hf or Zr could be checked. Other temperatures are nearly unchecked, and the cold values can be much lower still, as Si₃N₄'s was at 100 K.", "cautions": ["Some of these results are doubtful; see the notes after them."], "at_300_k_w_per_m_k": 0.848, "along_x_y_and_z_at_300_k_w_per_m_k": [0.885, 0.813, 0.847], "by_temperature_w_per_m_k": {"100 K": 0.458, "150 K": 0.612, "200 K": 0.721, "250 K": 0.796, "300 K": 0.848, "400 K": 0.91, "500 K": 0.944, "600 K": 0.964}, "notes_on_the_results": {"cautions": ["In this cell, the Bragg reflections are near or over our limit for a glass, so there may be some crystalline order."]}}, "dielectric_response": {"method": "Perturbation theory in r²SCAN+rVV10 by our DFT code, on a shifted 2×2×2 mesh, with the ions' part from the harmonic modes at Γ. One soft mode can dominate that part in a cell.", "known_error": "These weren't themselves checked against measurements. In 356 oxide cells both constants were a median 2% above those of a method in VASP, whose static constant erred by about 25% against measured oxides. That one was 1.6 to 1.8 times too high for five of nine films with much La or Zr, and only 0.4 to 0.6 of the four highest measured constants, those of Nb₂O₅, SrTa₂O₆, LaLuO₃ and a bismuth borate.", "electronic_dielectric_constant": 4.46, "static_dielectric_constant": 14.6, "mean_born_charges_e": {"In": 3.33, "O": -2.15, "Sn": 4.04}}, "notes_on_the_results": {"remarks": ["1 of the 6 melts showed Bragg peaks at first, and ended amorphous only when cooled again, faster."]}, "run_times": ["r²SCAN+rVV10 relaxation, perturbation theory with a field and Allen–Feldman sums in our DFT code (103 atoms): 719 s on 16 vCPUs (AMD EPYC)."]}